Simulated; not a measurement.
{"formula": "La2TeO6", "space_group": "P2_12_12_1", "property": "elastic stiffness", "method": {"name": "r²SCAN, from the stresses under strains of about 1% with the atoms relaxed, at 0 K", "program": "dft", "known_error": "In our tests of r²SCAN on semiconductors and insulators without moments, the bulk modulus was typically 6% from the measured one (167 crystals), and the shear modulus 4%, mostly too high (57)."}, "notes": ["The constants are the independent ones, in Voigt's notation, with x along a and y in the plane of a and b.", "The first three moduli are a polycrystal's, as Hill's means of Reuss's and Voigt's bounds, and they give the sound speeds and the Debye temperature. The hydrostatic bulk modulus is a single crystal's, in the limit of zero pressure. The minimum conductivity is Cahill's estimate of what vibrations alone would carry in the same solid fully disordered, at high temperature, and isn't the crystal's.", "An elastically stable crystal can still have unstable vibrations.", "The values leave out spin–orbit coupling.", "The remaining notes are on the crystal's structure and ground state.", "The gap in r²SCAN is typically 20 to 30% too narrow, by our tests."], "caution": "The crystal's structure or ground state is in some doubt; see the notes after the results.", "structure": {"cell": {"a": 5.527, "b": 9.481, "c": 10.396}, "sites": [["La", "4a", 0.0266, 0.1049, 0.4555], ["La", "4a", 0.0283, 0.2179, 0.8588], ["Te", "4a", 0.0407, 0.496, 0.3603], ["O", "4a", 0.0671, 0.8535, 0.0202], ["O", "4a", 0.1678, 0.9462, 0.2788], ["O", "4a", 0.176, 0.6341, 0.2472], ["O", "4a", 0.2018, 0.6371, 0.8252], ["O", "4a", 0.2157, 0.1115, 0.064], ["O", "4a", 0.2469, 0.5843, 0.491]], "relaxed_in": "r²SCAN", "starting_structure": "a calculated one from the Materials Project"}, "values": {"bulk_modulus_GPa": 116, "shear_modulus_GPa": 47.8, "young_modulus_GPa": 126, "poisson_ratio": 0.32, "elastically_stable": true, "elastic_constants_GPa": {"C11": 193, "C12": 88.4, "C13": 96.0, "C22": 172, "C23": 74.7, "C33": 166, "C44": 40.2, "C55": 51.0, "C66": 60.4}, "density_g_per_cm3": 6.11, "hydrostatic_bulk_modulus_GPa": 115, "bulk_modulus_bounds_GPa": [115, 117], "shear_modulus_bounds_GPa": [47.3, 48.4], "universal_anisotropy_index": 0.14, "bulk_over_shear_modulus": 2.42, "young_moduli_along_x_y_z_GPa": [122, 123, 111], "linear_compressibilities_along_x_y_z_per_TPa": [1.98, 3.33, 3.38], "longitudinal_sound_speed_km_per_s": 5.42, "transverse_sound_speed_km_per_s": 2.8, "mean_sound_speed_km_per_s": 3.13, "debye_temperature_K": 377, "minimum_lattice_thermal_conductivity_W_per_m_K": 1.0}, "ground_state": {"method": "r²SCAN", "program": "dft", "energy_above_hull_meV_per_atom": 0, "magnetic_order": "none"}, "notes_on_the_results": {"notes": ["The remaining notes are on the crystal's structure and ground state.", "Learned potentials relaxed some other structures of this formula and put them higher, and DFT didn't calculate them, so one may still be lower."]}, "run_times": {"this_property": ["r²SCAN relaxation in a fixed cell for the elastic constants, 7 runs (36 atoms, 32 k-points): from 24 s (3 steps) to 71 s (5 steps) on 16 vCPUs (AMD EPYC), summing to 6.1 min."]}}